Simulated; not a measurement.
{"formula": "CaV4O10", "space_group": "Pmm2", "property": "infrared spectrum", "method": {"name": "r²SCAN+U (U = 1 eV on V), from the harmonic vibrations at Γ and the Born charges, with those charges from Berry phases, and with the electronic permittivity in HSE06", "program": "dft", "known_error": "In our tests of r²SCAN on 200 measured infrared and Raman lines of 41 crystals, half of the frequencies were within 1.6% and nine in ten within 7%, soft ones worst, but no intensity was compared with a measurement; none of those tests was on a magnet."}, "notes": ["In our tests HSE06's electronic permittivity was 5% below the measured one in MnO, and 7 to 25% below PBEsol+U's in four oxides.", "By symmetry, the optical modes are 6A2, seen in Raman spectra alone; and 14A1 + 8B1 + 14B2, seen in both Raman and infrared spectra.", "Only a few kinds of bond are examined in naming a mode's motion, so it may also stretch others.", "The magnetic order has less symmetry than the atoms, and the modes are averaged over its domains, so any splitting that it causes is left out.", "The lines are at their harmonic, transverse frequencies. Stability away from Γ wasn't calculated. Intensities are areas, averaged over directions and for a mole of the formula as it's written. A relative one has the largest as 100, and is null where symmetry forbids the line. Brackets give the direction of the field that is absorbed. Only the main shares of the kinetic energy are given.", "The remaining notes are on the crystal's structure and ground state.", "r²SCAN+U can choose the wrong magnetic order, or give one to a crystal that really has none.", "A U can give moments to a compound with one d electron that really has none, as it does the metal SrVO₃, and VO₂, whose ions really pair.", "With a U, an order of the d orbitals can distort a crystal far more than it really does."], "caution": "The crystal's structure or ground state is in some doubt; see the notes after the results.", "structure": {"cell": {"a": 3.578, "b": 11.288, "c": 4.811}, "sites": [["Ca", "1a", 0, 0, 0], ["V", "2g", 0, 0.3491, 0.2209], ["V", "2h", 0.5, 0.1553, 0.4619], ["O", "1b", 0, 0.5, 0.3258], ["O", "1c", 0.5, 0, 0.31], ["O", "2g", 0, 0.1768, 0.3202], ["O", "2g", 0, 0.35, 0.8939], ["O", "2h", 0.5, 0.1276, 0.798], ["O", "2h", 0.5, 0.3217, 0.3333]], "relaxed_in": "r²SCAN+U (U = 1 eV on V)", "starting_structure": "a calculated one from the Alexandria database"}, "values": {"infrared_active_lines": 36, "strongest_line_cm-1": 537, "its_intensity_km_per_mol": 5144, "total_intensity_km_per_mol": 16974, "highest_polar_longitudinal_frequency_cm-1": 1096, "lines": [{"frequency_cm-1": 81, "symmetry": "A2", "relative_intensity": null, "raman_active": true, "kinetic_energy": "V 63%, O 37%"}, {"frequency_cm-1": 83, "symmetry": "A1 (∥ c)", "relative_intensity": 0, "raman_active": true, "kinetic_energy": "O 55%, V 37%"}, {"frequency_cm-1": 88, "symmetry": "B2 (∥ b)", "relative_intensity": 0, "raman_active": true, "kinetic_energy": "V 53%, O 47%"}, {"frequency_cm-1": 135, "symmetry": "B1 (∥ a)", "relative_intensity": 3, "raman_active": true, "kinetic_energy": "V 47%, O 34%, Ca 19%"}, {"frequency_cm-1": 147, "symmetry": "B2 (∥ b)", "relative_intensity": 0, "raman_active": true, "kinetic_energy": "O 43%, V 42%"}, {"frequency_cm-1": 153, "symmetry": "A1 (∥ c)", "relative_intensity": 0, "raman_active": true, "kinetic_energy": "O 64%, V 24%"}, {"frequency_cm-1": 174, "symmetry": "A2", "relative_intensity": null, "raman_active": true, "kinetic_energy": "O 53%, V 47%"}, {"frequency_cm-1": 193, "symmetry": "B2 (∥ b)", "relative_intensity": 6, "raman_active": true, "kinetic_energy": "Ca 60%, V 21%, O 19%"}, {"frequency_cm-1": 209, "symmetry": "B1 (∥ a)", "relative_intensity": 7, "raman_active": true, "kinetic_energy": "O 44%, Ca 44%"}, {"frequency_cm-1": 225, "symmetry": "B2 (∥ b)", "relative_intensity": 3, "raman_active": true, "kinetic_energy": "O 65%, V 33%"}, {"frequency_cm-1": 232, "symmetry": "B1 (∥ a)", "relative_intensity": 0, "raman_active": true, "kinetic_energy": "O 80%, Ca 16%"}, {"frequency_cm-1": 237, "symmetry": "A1 (∥ c)", "relative_intensity": 4, "raman_active": true, "kinetic_energy": "Ca 50%, O 35%"}, {"frequency_cm-1": 254, "symmetry": "A1 (∥ c)", "relative_intensity": 0, "raman_active": true, "kinetic_energy": "O 53%, V 33%"}, {"frequency_cm-1": 259, "symmetry": "B2 (∥ b)", "relative_intensity": 3, "raman_active": true, "kinetic_energy": "O 84%"}, {"frequency_cm-1": 260, "symmetry": "A2", "relative_intensity": null, "raman_active": true, "kinetic_energy": "O 80%, V 20%"}, {"frequency_cm-1": 271, "symmetry": "B1 (∥ a)", "relative_intensity": 0, "raman_active": true, "kinetic_energy": "O 71%, V 26%"}, {"frequency_cm-1": 277, "symmetry": "B1 (∥ a)", "relative_intensity": 10, "raman_active": true, "kinetic_energy": "O 73%, V 27%"}, {"frequency_cm-1": 285, "symmetry": "A2", "relative_intensity": null, "raman_active": true, "kinetic_energy": "O 59%, V 41%"}, {"frequency_cm-1": 301, "symmetry": "A1 (∥ c)", "relative_intensity": 0, "raman_active": true, "kinetic_energy": "O 88%"}, {"frequency_cm-1": 321, "symmetry": "A1 (∥ c)", "relative_intensity": 0, "raman_active": true, "kinetic_energy": "O 86%"}, {"frequency_cm-1": 322, "symmetry": "B2 (∥ b)", "relative_intensity": 0, "raman_active": true, "kinetic_energy": "O 76%, V 20%"}, {"frequency_cm-1": 370, "symmetry": "B2 (∥ b)", "relative_intensity": 0, "raman_active": true, "kinetic_energy": "O 52%, V 48%"}, {"frequency_cm-1": 371, "symmetry": "A1 (∥ c)", "relative_intensity": 0, "raman_active": true, "kinetic_energy": "O 97%"}, {"frequency_cm-1": 374, "symmetry": "B1 (∥ a)", "relative_intensity": 5, "raman_active": true, "kinetic_energy": "O 84%"}, {"frequency_cm-1": 412, "symmetry": "B2 (∥ b)", "relative_intensity": 9, "raman_active": true, "kinetic_energy": "O 75%, V 25%"}, {"frequency_cm-1": 418, "symmetry": "A1 (∥ c)", "relative_intensity": 0, "raman_active": true, "kinetic_energy": "O 64%, V 36%"}, {"frequency_cm-1": 484, "symmetry": "B2 (∥ b)", "relative_intensity": 80, "raman_active": true, "kinetic_energy": "O 70%, V 30%"}, {"frequency_cm-1": 486, "symmetry": "A1 (∥ c)", "relative_intensity": 3, "raman_active": true, "kinetic_energy": "V 51%, O 49%"}, {"frequency_cm-1": 509, "symmetry": "A1 (∥ c)", "relative_intensity": 7, "raman_active": true, "kinetic_energy": "O 62%, V 38%"}, {"frequency_cm-1": 523, "symmetry": "B2 (∥ b)", "relative_intensity": 0, "raman_active": true, "kinetic_energy": "O 100%"}, {"frequency_cm-1": 532, "symmetry": "A2", "relative_intensity": null, "raman_active": true, "kinetic_energy": "O 78%, V 22%"}, {"frequency_cm-1": 535, "symmetry": "A1 (∥ c)", "relative_intensity": 0, "raman_active": true, "kinetic_energy": "O 95%"}, {"frequency_cm-1": 537, "symmetry": "B1 (∥ a)", "relative_intensity": 100, "raman_active": true, "kinetic_energy": "O 80%, V 20%"}, {"frequency_cm-1": 644, "symmetry": "A1 (∥ c)", "relative_intensity": 0, "raman_active": true, "kinetic_energy": "O 63%, V 37%"}, {"frequency_cm-1": 678, "symmetry": "A2", "relative_intensity": null, "raman_active": true, "kinetic_energy": "O 93%"}, {"frequency_cm-1": 679, "symmetry": "B1 (∥ a)", "relative_intensity": 0, "raman_active": true, "kinetic_energy": "O 93%"}, {"frequency_cm-1": 703, "symmetry": "B2 (∥ b)", "relative_intensity": 19, "raman_active": true, "kinetic_energy": "O 92%"}, {"frequency_cm-1": 872, "symmetry": "B2 (∥ b)", "relative_intensity": 26, "raman_active": true, "kinetic_energy": "O 84%, V 16%", "motion": "stretches V–O"}, {"frequency_cm-1": 924, "symmetry": "B2 (∥ b)", "relative_intensity": 1, "raman_active": true, "kinetic_energy": "O 78%, V 22%", "motion": "stretches V–O"}, {"frequency_cm-1": 935, "symmetry": "A1 (∥ c)", "relative_intensity": 29, "raman_active": true, "kinetic_energy": "O 76%, V 24%", "motion": "stretches V–O"}, {"frequency_cm-1": 1055, "symmetry": "B2 (∥ b)", "relative_intensity": 0, "raman_active": true, "kinetic_energy": "O 76%, V 24%", "motion": "stretches V–O"}, {"frequency_cm-1": 1061, "symmetry": "A1 (∥ c)", "relative_intensity": 12, "raman_active": true, "kinetic_energy": "O 74%, V 26%", "motion": "stretches V–O"}]}, "ground_state": {"method": "r²SCAN+U", "program": "dft", "energy_above_hull_meV_per_atom": 39, "magnetic_order": "antiferromagnetic"}, "notes_on_the_results": {"notes": ["The Born charges, as means over directions and each element's atoms, are 2.70 for Ca, 4.39 for V and −2.03 for O. A line's dipole needn't follow from the mean Born charges, since their principal values run from 2.80 to 6.10 for V and from −6.53 to −0.48 for O.", "The remaining notes are on the crystal's structure and ground state.", "The crystal's relaxation began in space group Amm2 with 15 atoms in the primitive cell, and didn't keep that symmetry.", "Learned potentials relaxed some other structures of this formula and put them higher, and DFT didn't calculate them, so one may still be lower."]}, "run_times": {"this_property": ["r²SCAN+U finite-difference Γ-point phonons with their ground state (30 atoms, 96 k-points, spin-polarised): 97 min on 16 vCPUs (Intel Xeon).", "r²SCAN+U single point with Berry-phase polarisation, 49 runs (30 atoms, 196 k-points, spin-polarised): 92 s to 5.4 min each on 16 vCPUs, summing to 2.4 h.", "HSE06 single point (30 atoms, 18 k-points, spin-polarised): 20 min on 16 vCPUs (AMD EPYC).", "HSE06 DFPT permittivity and Born charges with their ground state (30 atoms, 18 k-points, further k-points of its own for the field's response, spin-polarised): 13 min on 32 vCPUs (AMD EPYC).", "Together these used 76 vCPU-hours."]}}